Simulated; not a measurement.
{"formula": "LaMg5P4", "space_group": "P-3m1", "property": "optical response and colour of a metal", "method": {"name": "r²SCAN", "program": "dft", "known_error": "In our tests on 21 metals, its reflectance near 633 nm missed the measured one by 4 percentage points in the median, but by 19 to 28 in copper, TiN and AuAl₂, and in an earlier test by 38 in VN."}, "notes": ["The spectrum is that of independent particles, without local fields or spin–orbit coupling. The free electrons' damping isn't calculated, but taken as 0.1 eV. The transitions between bands are smeared by 0.1 eV, and their lifetimes, which would smooth peaks and dips, are left out.", "A reflectance is a flat surface's at normal incidence, and the colour is that of its mirror reflection in daylight. They and ε are means over polarisations. The film is free-standing and has that mean ε, and the sunlight is AM1.5G. The sphere is far smaller than the wavelength, and a value for a range is a mean over photon energy. The dip is the lowest clear local minimum from 390 to 750 nm, and its place is only rough.", "r²SCAN misplaces the f levels of La, so the transitions from or to them are unreliable.", "The lowest plasmon is taken as the first energy at which ε₁ rises through zero with an ε₂ under 2, or under 5 if that zero is sharp. The strongest peak of energy loss can lie far higher."], "values": {"unscreened_plasma_energy_of_free_electrons_eV": 2.59, "least_unscreened_plasma_energy_over_polarisations_eV": 0.26, "polarisation_of_plasmon_and_onset": "across c", "lowest_plasmon_eV": 1.06, "interband_onset_eV": 1.33, "width_of_clear_window_above_plasmon_eV": 0.27, "reflectance_percent": {"450 nm": 30, "550 nm": 26, "633 nm": 23, "650 nm": 22}, "permittivity_at_633_nm": {"ε1": 7.9, "ε2": 1.4}, "dip_in_reflectance": {"wavelength_nm": 740, "reflectance_percent": 17}, "interband_ε2": {"0.5 eV": 0.11, "0.75 eV": 0.46, "1 eV": 0.83, "1.25 eV": 2.7, "1.5 eV": 5.0, "2 eV": 1.4, "3 eV": 4.4, "5 eV": 15}, "colour_CIELAB": {"L*": 58, "a*": -1, "b*": -6, "C*": 6}, "sunlight_absorbed_by_an_opaque_piece_percent": 70, "daylight_through_a_10_nm_film_percent": 68, "width_of_hyperbolic_range_eV": 0.67, "absorption_of_a_small_sphere_in_water_um2_per_um3": {"400 to 700 nm": 3.9, "700 to 1350 nm": 6.6}, "mean_interband_ε2_from_800_to_2500_nm": 1.8}, "structure": {"cell": {"a": 4.202, "c": 13.661}, "sites": [["La", "1a", 0, 0, 0], ["Mg", "1b", 0, 0, 0.5], ["Mg", "2d", "1/3", "2/3", 0.1939], ["Mg", "2d", "1/3", "2/3", 0.6674], ["P", "2d", "1/3", "2/3", 0.3879], ["P", "2d", "1/3", "2/3", 0.8619]], "relaxed_in": "r²SCAN", "starting_structure": "a calculated one, made by putting other elements into a structure from the Materials Project or the Crystallography Open Database and relaxing it with the learned potential PET-OMat"}, "ground_state": {"method": "r²SCAN", "program": "dft", "energy_above_hull_meV_per_atom": 20, "magnetic_order": "none"}, "notes_on_the_results": {"notes": ["The free electrons' plasma energy is 2.59 eV (3.2 across c and 0.3 along c). The plasmon is given for light polarised across c, where the crystal conducts best. With the transitions between bands, the lowest plasmon lies at 1.06 eV, where that polarisation's ε₁ rises through zero and ε₂, with the free electrons' part, is 1.4. By axis, the lowest plasmons are: 1.06 eV across c and none under 8 eV along c.", "Up to 8 eV, the mean ε₂ of the transitions between bands has local peaks of 5.2 at 1.4 eV and 20 at 4.6 eV. For light polarised across c, the ε₂ of the transitions between bands first reaches 1 at 1.33 eV. It stays under 1 from the plasmon up to 1.33 eV, which is a clear window of 0.27 eV.", "At 633 nm, depending on the polarisation, it reflects 21% across c and 26% along c, a contrast of 5 points.", "Between 0.5 and 5 eV, a small sphere of it in water absorbs with its most prominent peak at 0.91 eV, where its cross-section for each volume is 33 μm² per μm³ and ε is −3.2 + 1.9i for the polarisation that absorbs most. The sphere's plasmon needs ε₁ near −3.5 and a small ε₂.", "From 0.3 eV, the lowest energy that is looked at, to 0.97 eV the crystal is hyperbolic: ε₁ is negative for one polarisation and positive for another, and in both larger in size than ε₂. The loss matters least at 0.55 eV, where ε is −23 + 6.1i across c and 12 + 0.06i along c. Its upper end is set by the negative ε₁, and just beyond it ε is −1.5 + 1.6i across c."]}, "run_times": {"this_property": ["r²SCAN single point with independent-particle optics (10 atoms, 400 k-points, 113 bands, k·p interpolation between the k-points): 71 s on 4 vCPUs (AMD EPYC)."]}}